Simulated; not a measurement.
{"formula": "Rb4P3", "space_group": "Cmcm", "property": "Bader charges", "method": {"name": "r²SCAN+rVV10, with Bader's analysis of the density", "program": "our DFT code", "known_error": "In our tests on over 100 crystals, our DFT code's and VASP's mean charges of an element differed by 0.01 e in the median, and by about 0.3 e at most, in perchlorates, where our DFT code's match a calculation with all the electrons."}, "notes": ["Sites are numbered by element in the order of the structure's list, and are given only where an element's atoms differ by 0.05 e or more.", "A Bader charge is not an oxidation state: in a salt it's usually smaller, and in an alloy it also counts how the atoms share the space.", "Our own script averages the atoms' charges, and gives any maximum of the density on a bond between two like atoms of a non-metal or metalloid to those atoms.", "The remaining notes are on the crystal's structure and ground state.", "r²SCAN+rVV10 can choose the wrong magnetic order, or give one to a crystal that really has none."], "caution": "The crystal's structure or ground state is in some doubt; see the notes after the results.", "structure": {"cell": {"a": 5.273, "b": 11.584, "c": 15.019}, "sites": [["Rb", "4a", 0, 0, 0], ["Rb", "4c", 0, 0.0216, 0.25], ["Rb", "8f", 0, 0.3109, 0.1115], ["P", "4c", 0, 0.7167, 0.25], ["P", "8f", 0, 0.3789, 0.6248]], "relaxed_in": "r²SCAN+rVV10", "starting_structure": "a calculated one, made by putting other elements into a structure from the Materials Project or the Crystallography Open Database and relaxing it with the learned potential PET-OMat"}, "values": {"mean_charges_e": {"Rb": 0.73, "P": -0.97}, "charges_of_unlike_sites_e": {"P1": -0.59, "P2": -1.16}, "mean_basin_volumes_Å3": {"Rb": 29.7, "P": 36.9}}, "ground_state": {"method": "r²SCAN+rVV10", "program": "our DFT code", "energy_above_hull_meV_per_atom": 1, "magnetic_order": "antiferromagnetic"}, "notes_on_the_results": {"notes": ["The remaining notes are on the crystal's structure and ground state.", "In r²SCAN+rVV10, a gap as narrow as this crystal's is often half the real one, or less."]}, "run_times": {"this_property": ["Our DFT code, r²SCAN+rVV10 single point with Bader charges (28 atoms, 48 k-points, spin-polarised): 2.0 min on 16 vCPUs (Intel Xeon)."]}}